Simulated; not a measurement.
{"formula": "TlInAs2O7", "space_group": "P-1", "property": "effective masses", "method": {"name": "r²SCAN without spin–orbit coupling or phonons, as the bare bands' conductivity masses, averaged over each edge's carriers at 300 K", "program": "The DFT code and BoltzTraP2 26.3.1", "known_error": "We have no test on bands as narrow as its holes', whose masses depend strongly on the functional, and whose real carriers often hop as small polarons, while in our tests the electrons' masses of 12 semiconductors were 8% off HSE06's."}, "notes": ["A carrier's mass is the harmonic mean over directions.", "The distance to the next band is the least at one k-point, among the states within 0.1 eV of the edge.", "Coordinates of k are in the reciprocal axes of the conventional cell.", "The remaining notes are on the crystal's structure and ground state.", "The gap in r²SCAN is typically 20 to 30% too narrow, by our tests."], "values": {"electron_mass_mₑ": 1.9, "electron_masses_by_direction_mₑ": {"at 17° from b": 1.2, "at 19° from the normal to the ab plane": 2.2, "at 10° from the normal to the bc plane": 4.4}, "electron_density_of_states_mass_mₑ": 3.1, "effective_density_of_conduction_states_at_300_K_per_cm3": 1.4e+20, "conduction_bottom_at": "near k = (0.2, 0.06, −0.09)", "distance_to_the_next_conduction_band_eV": 0.23, "hole_mass_mₑ": 9.9, "hole_masses_by_direction_mₑ": {"at 15° from the normal to the bc plane": 5.7, "at 15° from [01−1]": 11, "at 15° from [011]": 26}, "hole_density_of_states_mass_mₑ": 10, "effective_density_of_valence_states_at_300_K_per_cm3": 8e+20, "valence_top_at": "near k = (0.54, 0.43, −0.07)", "distance_to_the_next_valence_band_eV": 0.0}, "structure": {"cell": {"a": 7.842, "b": 8.641, "c": 10.551, "alpha": 88.75, "beta": 89.97, "gamma": 74.35}, "sites": [["Tl", "2i", 0.1529, 0.4599, 0.1783], ["Tl", "2i", 0.1811, 0.9406, 0.3188], ["In", "2i", 0.2358, 0.2309, 0.6015], ["In", "2i", 0.2378, 0.7383, 0.9053], ["As", "2i", 0.1269, 0.6691, 0.6017], ["As", "2i", 0.1572, 0.1486, 0.9267], ["As", "2i", 0.4325, 0.3271, 0.8579], ["As", "2i", 0.4496, 0.7974, 0.6323], ["O", "2i", 0.0081, 0.2866, 0.0079], ["O", "2i", 0.0104, 0.7807, 0.4823], ["O", "2i", 0.0756, 0.7776, 0.7339], ["O", "2i", 0.1069, 0.1739, 0.7719], ["O", "2i", 0.1025, 0.485, 0.6176], ["O", "2i", 0.1882, 0.9648, 0.9883], ["O", "2i", 0.2653, 0.4926, 0.8691], ["O", "2i", 0.3306, 0.9734, 0.5717], ["O", "2i", 0.3411, 0.2612, 0.4187], ["O", "2i", 0.3502, 0.6541, 0.5682], ["O", "2i", 0.3642, 0.1858, 0.9537], ["O", "2i", 0.3757, 0.6588, 0.0833], ["O", "2i", 0.4522, 0.7728, 0.7903], ["O", "2i", 0.4571, 0.2544, 0.7107]], "relaxed_in": "r²SCAN", "starting_structure": "a calculated one from the Materials Project"}, "ground_state": {"method": "r²SCAN", "program": "dft", "energy_above_hull_meV_per_atom": 0, "magnetic_order": "none"}, "run_times": {"this_property": ["r²SCAN single point with band energies, 6 runs (44 atoms, 18 k-points): from 15 s (bands at 2 k-points) to 1.9 min (bands at 320 k-points) on 16 vCPUs (AMD EPYC), summing to 7.6 min.", "BoltzTraP2, band interpolation and Boltzmann transport (44 atoms, 7 bands, 549 irreducible k-points): 4 s on 4 vCPUs (AMD EPYC).", "Together these used 2.0 vCPU-hours."]}}